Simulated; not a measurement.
{"formula": "Hf2PdGa", "space_group": "Amm2", "property": "Bader charges", "method": {"name": "r²SCAN, with Bader's analysis of the density", "program": "our DFT code", "known_error": "In our tests on over 100 crystals, our DFT code's and VASP's mean charges of an element differed by 0.01 e in the median, and by about 0.3 e at most, in perchlorates, where our DFT code's match a calculation with all the electrons."}, "notes": ["Sites are numbered by element in the order of the structure's list, and are given only where an element's atoms differ by 0.05 e or more.", "A Bader charge is not an oxidation state: in a salt it's usually smaller, and in an alloy it also counts how the atoms share the space.", "Our own script averages the atoms' charges, and gives any maximum of the density on a bond between two like atoms of a non-metal or metalloid to those atoms.", "Electrons between the atoms, as in an electride, count as an atom's unless the density has a maximum there.", "The values leave out spin–orbit coupling."], "values": {"mean_charges_e": {"Hf": 1.42, "Pd": -1.65, "Ga": -1.18}, "charges_of_unlike_sites_e": {"Hf1": 1.36, "Hf2": 1.48}, "mean_basin_volumes_Å3": {"Hf": 15.6, "Pd": 22.4, "Ga": 20.1}}, "structure": {"cell": {"a": 4.204, "b": 3.351, "c": 10.478}, "sites": [["Hf", "2a", 0, 0, 0], ["Hf", "2b", 0.5, 0, 0.3086], ["Pd", "2a", 0, 0, 0.7292], ["Ga", "2b", 0.5, 0, 0.5757]], "relaxed_in": "r²SCAN", "starting_structure": "a calculated one from the Alexandria database"}, "ground_state": {"method": "r²SCAN", "program": "our DFT code", "energy_above_hull_meV_per_atom": 54, "magnetic_order": "none"}, "run_times": {"this_property": ["Our DFT code, r²SCAN single point with Bader charges (4 atoms, 3,000 k-points): 69 s on 4 vCPUs (AMD EPYC)."]}}